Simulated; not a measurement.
{"formula": "NpSnBr6", "space_group": "C2/m", "property": "effective masses", "method": {"name": "r²SCAN+rVV10 without spin–orbit coupling or phonons, as the bare bands' conductivity masses, averaged over each edge's carriers at 300 K", "program": "The DFT code and BoltzTraP2 26.3.1", "known_error": "We have no test on magnets or on bands as narrow as its electrons', whose masses depend strongly on the functional, and whose real carriers often hop as small polarons."}, "notes": ["A carrier's mass is the harmonic mean over directions.", "The distance to the next band is the least at one k-point, among the states within 0.1 eV of the edge.", "The masses are averaged over magnetic domains.", "The moments are held in their order, which a real crystal may have lost at 300 K. Another order, even of nearly the same energy, can halve or double a heavy mass.", "Values are capped at 50 mₑ. A heavier mass is only rough, and the interpolation's noise can make it far too light.", "In reality an actinide's 5f bands are much changed by spin–orbit coupling and by correlation, which are left out, so the figures for any edge that is made of them are only a rough guide.", "The remaining notes are on the crystal's structure and ground state.", "A partly filled 5f shell has several states in r²SCAN, and a calculation can end in one that is up to 0.1 eV per atom above the lowest, with another gap and another ranking of the magnetic orders.", "The ground state's moments on neptunium are the spins alone, without the orbital moments that spin–orbit coupling brings. The real moments on neptunium, and their order, may be quite different, or they may vanish.", "r²SCAN puts the filled 5f levels of neptunium too high and the empty ones too low, so the real gap may be much wider than r²SCAN's, as it was by 1.5 to 2 eV in our tests of three dioxides.", "r²SCAN+rVV10 can choose the wrong magnetic order, or give one to a crystal that really has none."], "caution": "Some of these results are doubtful; see the notes after them.", "structure": {"cell": {"a": 7.113, "b": 11.553, "c": 7.063, "beta": 106.47}, "sites": [["Np", "2a", 0, 0, 0], ["Sn", "2d", 0, 0.5, 0.5], ["Br", "4i", 0.2549, 0, 0.7709], ["Br", "8j", 0.2283, 0.1659, 0.2441]], "relaxed_in": "r²SCAN+rVV10", "starting_structure": "a calculated one from the Alexandria database"}, "values": {"electron_mass_mₑ": 9.2, "electron_masses_by_direction_mₑ": {"at 8° from c": 3.5, "at 8° from the normal to the bc plane": 30, "along b": "over 50"}, "electron_mass_within_layers_mₑ": 6.3, "electron_density_of_states_mass_mₑ": 7.9, "effective_density_of_conduction_states_at_300_K_per_cm3": 5.5e+20, "distance_to_the_next_conduction_band_of_its_spin_eV": 0.04, "hole_mass_mₑ": 1.0, "hole_masses_by_direction_mₑ": {"along [101]": 0.48, "along [10−1]": 1.4, "along b": 6.2}, "hole_mass_within_layers_mₑ": 0.72, "hole_density_of_states_mass_mₑ": 2.9, "effective_density_of_valence_states_at_300_K_per_cm3": 1.3e+20, "distance_to_the_next_valence_band_of_its_spin_eV": 0.4}, "ground_state": {"method": "r²SCAN+rVV10", "program": "dft", "energy_above_hull_meV_per_atom": 57, "magnetic_order": "antiferromagnetic"}, "notes_on_the_results": {"notes": ["Electrons: 3.52 mₑ at 8° from c, 30.2 at 8° from the normal to the bc plane and 120 along b, with a harmonic mean of 9.22. Within the layers the mass runs from 3.52 mₑ at 8° from c to 30.2 at 8° from the normal to the bc plane, with a harmonic mean of 6.31. Their density-of-states mass, with all bands and valleys, is 7.88 mₑ. At the edge's own wavevector, the next band of its spin lies 0.12 eV higher. Among the states within 0.1 eV of the edge, that vertical distance falls to about 0.04 eV.", "The gap of these bands, 1.09 eV, is well under HSE06's, 1.86, so their edges may be other states than the real ones, or have other shapes.", "The magnetic cell is twice as large as the crystal's primitive cell. That folds the bands, so the next band can be the same one, brought from another wavevector."]}, "run_times": {"this_property": ["r²SCAN+rVV10 single point with band energies, 6 runs (16 atoms, 90 k-points, spin-polarised): from 39 s (bands at 1 k-point) to 3.5 min (bands at 320 k-points) on 16 vCPUs, summing to 12 min.", "BoltzTraP2, band interpolation and Boltzmann transport (16 atoms, 12 bands, 579 irreducible k-points): 7 s on 4 vCPUs (Intel Xeon).", "Together these used 3.3 vCPU-hours."]}}